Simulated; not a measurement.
{"formula": "Sc3Pd2Ga7", "space_group": "Cmmm", "property": "Bader charges", "method": {"name": "r²SCAN, with Bader's analysis of the density", "program": "our DFT code", "known_error": "In our tests on over 100 crystals, our DFT code's and VASP's mean charges of an element differed by 0.01 e in the median, and by about 0.3 e at most, in perchlorates, where our DFT code's match a calculation with all the electrons."}, "notes": ["Sites are numbered by element in the order of the structure's list, and are given only where an element's atoms differ by 0.05 e or more.", "A Bader charge is not an oxidation state: in a salt it's usually smaller, and in an alloy it also counts how the atoms share the space.", "Our own script averages the atoms' charges, and gives any maximum of the density on a bond between two like atoms of a non-metal or metalloid to those atoms.", "Electrons between the atoms, as in an electride, count as an atom's unless the density has a maximum there."], "structure": {"cell": {"a": 4.043, "b": 26.202, "c": 3.997}, "sites": [["Sc", "2a", 0, 0, 0], ["Sc", "4j", 0, 0.3156, 0.5], ["Pd", "4i", 0, 0.133, 0], ["Ga", "2c", 0.5, 0, 0.5], ["Ga", "4i", 0, 0.225, 0], ["Ga", "4i", 0, 0.4213, 0], ["Ga", "4j", 0, 0.0781, 0.5]], "relaxed_in": "r²SCAN", "starting_structure": "a calculated one from the Alexandria database"}, "values": {"mean_charges_e": {"Sc": 1.55, "Pd": -1.23, "Ga": -0.31}, "charges_of_unlike_sites_e": {"Sc1": 1.4, "Sc2": 1.62, "Ga1": -0.52, "Ga2": -0.7, "Ga3": -0.07, "Ga4": -0.07}, "mean_basin_volumes_Å3": {"Sc": 12.2, "Pd": 22.8, "Ga": 18.5}}, "ground_state": {"method": "r²SCAN", "program": "our DFT code", "energy_above_hull_meV_per_atom": 81, "magnetic_order": "none"}, "run_times": {"this_property": ["Our DFT code, r²SCAN single point with Bader charges (12 atoms, 440 k-points): 25 s on 16 vCPUs (Intel Xeon)."]}}